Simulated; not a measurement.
{"material": "amorphous SiO₂/largely crystalline HfO₂ with an oxide layer of 75% Tc and 25% Ba", "family": "dipole layers between amorphous silica and largely crystalline hafnia", "design": {"dopant": "Tc", "codopant": "Ba", "share": 25}, "added_cations_1e14_per_cm2": {"Ba": 1.81, "Tc": 5.44}, "method": "Learned potentials made this structure. NEP89 quenched the two films, and PET-MAD relaxed them, and then, with every mass set to 25 u, melted the middle of the stack at 5000 K, held it at 3200 K for 4.5 ps, cooled it to 1400 K in 9 ps and then to 100 K, and relaxed it. r²SCAN at 500 eV (PAW, Γ point, dipole correction) then relaxed it for up to 12 steps, towards 0.12 eV/Å. Atoms tagged 0 stayed where the potentials put them, and those tagged 2 moved as one body. The undoped stacks' and crystalline oxides' values were calculated beforehand in the DFT code, with the same PAW files. A threshold shift is the vacuum step of a blank, which is the same stack with a layer of HfO₂, less this stack's. In trials with Tc alone, no chain of bonds joined the silica to the hafnia in 8 of 11 cells. The shift of such a cell is that of two separate faces with the oxide between them, and not of a bonded gate stack.", "check_against_measurements": "This method missed its check: for six elements, differences between mean shifts were 0.32 V off, where 0.25 was allowed and predicting no change gives 0.44. That supports a large change's direction, and not its size. The other quantities are unchecked. No measured shift was compared for Ba. No measured shift was compared for Tc.", "limits": "There is no silicon channel, gate metal or fixed charge, and the layer was put at the interface by hand. The potentials have no explicit long-range electrostatics. PET-MAD's energies favour large dipoles more than r²SCAN's do, so it probably exaggerates differences between layers. The slab's free faces can set its gap. The melt's height is fixed by an assumed volume for each oxide, which the added thickness mostly repeats.", "note": "This is one small glass. Its step scatters from glass to glass by 0.6 to 1.2 V, depending on the layer, so only the mean of many is a prediction. A state's shares are as the DFT code divides it among the atoms, and another division would give other shares.", "zero_of_the_shifts": "The blank only adds HfO₂ to HfO₂, which should shift nothing, yet its vacuum step lies 0.26 ± 0.05 V from that of the stack with no layer, for an unknown cause. So the zero of these shifts is unsure by about that much, and those from the blank were mostly more negative than the measured ones.", "r2SCAN": {"vacuum_step_hafnia_less_silica_eV": -0.897, "slab_gap_eV": 0.655, "highest_filled_state_shares": {"Si": 0.05, "O": 0.92, "Hf": 0.0, "Ba": 0.03, "Tc": 0.0}, "lowest_empty_state_shares": {"Si": 0.0, "O": 0.45, "Hf": 0.04, "Ba": 0.0, "Tc": 0.51}, "threshold_shift_V": -0.797, "largest_force_left_eV_per_angstrom": 0.085, "dopants": {"Ba": {"effective_coordination_number": 4.16, "oxygen_bond_angstrom": 2.631, "share_of_its_oxygens_on_Si": 0.67, "share_of_its_oxygens_on_Hf": 0.0}, "Tc": {"effective_coordination_number": 4.04, "oxygen_bond_angstrom": 1.733, "share_of_its_oxygens_on_Si": 0.04, "share_of_its_oxygens_on_Hf": 0.56}}, "Si_O_Si_bridges": 45, "oxygens_on_one_Si": 6, "O_O_bonds": 0}, "structure_from_the_learned_potentials": {"cell_angstrom": [10.5, 10.5, 32.0], "elements": "Si O O O O O Si O O O O O Si Si O Si O O O Si O O O Si O Si Si Si O O Si Si O Si Si Si O O O Si Si O Si O O Si O O O O O Si O Si O O O O Si O Si O Si O O O O O O O O O O O O O O O Hf Hf O O O O O Hf Hf Hf Hf O O O O O O O Hf O Hf Hf O Hf O Hf Hf O O O O O Hf O O O O O O Hf O O O Hf O O Hf Hf O Hf O O Hf O Hf Hf O Hf O O O O O O Hf Hf O O O O O O O Ba O O O Tc O O Tc Tc Tc O O O O Tc O Tc O O O O O Ba O", "tags": "1101111100111111100001001000011101100010000010000010101010100010111001111112221212212121112122112122222122211121121221121211111222122122111222111111111111111111111111111111111", "positions_angstrom": [[9.984, 2.256, 11.697], [1.896, 4.61, 13.068], [5.498, 1.942, 7.876], [5.353, 8.752, 11.902], [8.752, 1.352, 12.258], [3.673, 7.714, 10.102], [2.504, 6.752, 9.528], [3.783, 7.475, 17.755], [8.62, 5.064, 6.776], [3.021, 6.167, 8.082], [3.53, 2.888, 12.147], [7.851, 5.658, 11.976], [5.207, 8.017, 10.506], [7.2, 1.56, 12.849], [1.093, 10.356, 14.392], [9.219, 5.02, 12.5], [6.021, 6.618, 10.616], [2.45, 4.68, 5.873], [6.457, 4.384, 8.105], [3.416, 8.642, 6.337], [3.221, 0.674, 7.516], [8.229, 5.883, 9.321], [1.993, 8.897, 7.133], [6.089, 3.212, 7.054], [9.057, 4.545, 14.014], [8.752, 9.887, 7.398], [2.376, 6.126, 6.568], [6.188, 8.374, 7.888], [5.011, 3.895, 6.05], [4.01, 1.549, 10.005], [1.579, 5.963, 12.189], [4.509, 1.719, 11.56], [9.232, 0.253, 6.099], [7.697, 6.642, 10.676], [7.657, 4.05, 14.782], [0.744, 7.982, 7.66], [3.233, 3.182, 7.869], [9.786, 8.64, 7.571], [1.137, 7.622, 9.213], [7.53, 5.58, 7.892], [8.826, 3.444, 6.677], [0.48, 1.343, 7.716], [0.002, 1.269, 6.157], [3.533, 9.895, 5.307], [2.093, 5.64, 10.639], [3.462, 3.5, 6.269], [7.404, 2.807, 6.206], [4.726, 8.61, 7.27], [8.807, 0.345, 8.718], [3.287, 2.171, 5.363], [6.686, 0.092, 13.283], [3.953, 1.818, 8.418], [0.875, 2.155, 12.563], [2.821, 0.724, 5.91], [2.157, 7.317, 12.704], [9.991, 2.781, 5.75], [6.099, 2.079, 11.71], [9.069, 2.975, 8.219], [5.224, 9.816, 13.16], [6.768, 6.92, 7.47], [9.789, 1.638, 8.776], [0.836, 6.633, 6.729], [2.184, 3.044, 13.004], [7.237, 9.408, 7.224], [4.196, 0.442, 12.496], [10.409, 1.69, 10.25], [9.56, 3.773, 11.523], [3.229, 7.18, 5.656], [1.272, 0.677, 5.396], [8.414, 8.014, 10.938], [7.302, 2.594, 14.06], [6.005, 8.858, 9.399], [1.31, 7.028, 21.581], [7.274, 1.422, 17.484], [5.869, 9.032, 22.536], [9.944, 5.37, 26.644], [1.887, 5.376, 26.683], [7.455, 3.628, 24.875], [0.862, 0.277, 18.956], [0.739, 0.12, 26.264], [8.282, 10.259, 20.796], [9.981, 3.619, 24.687], [1.888, 8.869, 26.683], [9.06, 5.401, 23.083], [4.688, 5.382, 26.625], [9.653, 10.445, 22.378], [3.319, 8.874, 25.149], [3.096, 3.608, 22.081], [4.669, 7.17, 22.514], [3.377, 8.945, 23.013], [4.69, 1.881, 26.627], [1.186, 3.291, 22.277], [9.981, 7.122, 24.687], [4.73, 7.126, 24.666], [3.525, 1.858, 23.0], [9.1, 1.773, 23.075], [8.572, 5.377, 25.171], [3.575, 5.381, 22.916], [8.571, 1.877, 25.171], [0.739, 7.122, 26.266], [7.457, 7.129, 24.876], [5.98, 0.13, 26.259], [4.689, 8.879, 26.623], [4.767, 0.203, 22.536], [0.74, 3.621, 26.266], [2.201, 0.122, 24.865], [4.729, 3.625, 24.67], [3.504, 5.838, 15.452], [1.341, 7.266, 16.258], [5.997, 1.332, 19.668], [5.981, 3.628, 26.258], [6.286, 1.562, 22.106], [6.304, 6.68, 21.641], [7.129, 5.379, 26.688], [9.048, 7.466, 20.851], [2.203, 3.625, 24.868], [9.944, 8.878, 26.643], [2.021, 8.871, 21.434], [10.428, 6.084, 12.26], [1.891, 1.871, 26.683], [10.152, 4.902, 20.83], [5.981, 7.129, 26.255], [6.003, 4.185, 21.808], [0.546, 9.029, 22.827], [8.419, 2.892, 17.951], [9.8, 3.608, 22.578], [0.671, 6.564, 18.958], [3.32, 1.874, 25.151], [7.132, 1.881, 26.693], [7.453, 0.131, 24.877], [4.206, 8.873, 19.259], [7.129, 8.88, 26.689], [3.319, 5.376, 25.151], [7.336, 8.337, 21.263], [2.2, 7.124, 24.864], [8.571, 8.88, 25.17], [8.564, 8.796, 23.011], [0.624, 0.115, 20.925], [9.48, 1.114, 18.714], [4.728, 0.127, 24.67], [9.949, 1.871, 26.64], [9.979, 0.118, 24.684], [10.068, 7.169, 22.492], [7.53, 0.064, 18.887], [3.888, 10.337, 20.785], [8.184, 3.794, 16.297], [2.113, 9.207, 19.313], [6.274, 8.959, 19.524], [3.777, 7.656, 20.766], [9.437, 8.542, 15.048], [2.257, 4.49, 20.187], [10.302, 8.802, 12.253], [4.8, 8.98, 14.399], [4.421, 2.826, 17.797], [8.334, 2.988, 21.154], [9.302, 8.386, 16.737], [0.015, 9.279, 17.636], [10.409, 3.832, 18.427], [1.222, 1.265, 15.302], [6.596, 2.908, 20.917], [4.181, 1.73, 19.012], [7.855, 9.2, 17.291], [4.353, 0.166, 18.166], [2.391, 1.663, 19.21], [2.234, 5.007, 17.638], [0.735, 4.979, 19.49], [6.968, 3.593, 19.216], [2.699, 6.426, 16.806], [4.348, 2.832, 20.546], [6.472, 5.058, 14.679], [2.409, 2.445, 14.546], [9.158, 6.774, 17.161], [10.201, 1.954, 15.439], [4.989, 6.525, 13.478], [1.694, 0.836, 16.896]]}, "structure_after_r2SCAN": {"cell_angstrom": [10.5, 10.5, 32.0], "elements": "Si O O O O O Si O O O O O Si Si O Si O O O Si O O O Si O Si Si Si O O Si Si O Si Si Si O O O Si Si O Si O O Si O O O O O Si O Si O O O O Si O Si O Si O O O O O O O O O O O O O O O Hf Hf O O O O O Hf Hf Hf Hf O O O O O O O Hf O Hf Hf O Hf O Hf Hf O O O O O Hf O O O O O O Hf O O O Hf O O Hf Hf O Hf O O Hf O Hf Hf O Hf O O O O O O Hf Hf O O O O O O O Ba O O O Tc O O Tc Tc Tc O O O O Tc O Tc O O O O O Ba O", "tags": "1101111100111111100001001000011101100010000010000010101010100010111001111112221212212121112122112122222122211121121221121211111222122122111222111111111111111111111111111111111", "positions_angstrom": [[9.992, 2.233, 11.688], [1.81, 4.482, 13.079], [5.498, 1.942, 7.876], [5.382, 8.643, 11.955], [8.69, 1.416, 12.198], [3.69, 7.64, 10.133], [2.497, 6.72, 9.542], [3.488, 7.076, 17.882], [8.62, 5.064, 6.776], [3.021, 6.167, 8.082], [3.475, 2.761, 12.246], [7.905, 5.531, 11.988], [5.228, 7.92, 10.548], [7.14, 1.587, 12.779], [1.234, 10.11, 14.327], [9.287, 4.976, 12.562], [6.033, 6.52, 10.67], [2.45, 4.68, 5.873], [6.457, 4.384, 8.105], [3.416, 8.642, 6.337], [3.221, 0.674, 7.516], [8.231, 5.862, 9.326], [1.993, 8.897, 7.133], [6.089, 3.212, 7.054], [9.113, 4.425, 14.054], [8.752, 9.887, 7.398], [2.376, 6.126, 6.568], [6.188, 8.374, 7.888], [5.011, 3.895, 6.05], [3.946, 1.547, 10.0], [1.608, 5.887, 12.242], [4.456, 1.658, 11.547], [9.232, 0.253, 6.099], [7.7, 6.544, 10.72], [7.676, 3.995, 14.806], [0.744, 7.982, 7.66], [3.233, 3.182, 7.869], [9.786, 8.64, 7.571], [1.147, 7.62, 9.216], [7.53, 5.58, 7.892], [8.826, 3.444, 6.677], [0.48, 1.343, 7.716], [0.002, 1.269, 6.157], [3.533, 9.895, 5.307], [2.04, 5.622, 10.655], [3.462, 3.5, 6.269], [7.404, 2.807, 6.206], [4.726, 8.61, 7.27], [8.807, 0.345, 8.718], [3.287, 2.171, 5.363], [6.681, 0.107, 13.223], [3.953, 1.818, 8.418], [0.842, 1.989, 12.593], [2.821, 0.724, 5.91], [2.297, 7.161, 12.818], [9.991, 2.781, 5.75], [6.032, 2.061, 11.64], [9.069, 2.975, 8.219], [5.25, 9.783, 13.144], [6.768, 6.92, 7.47], [9.789, 1.638, 8.776], [0.836, 6.633, 6.729], [2.114, 2.921, 13.07], [7.237, 9.408, 7.224], [4.19, 0.332, 12.421], [10.419, 1.68, 10.242], [9.746, 3.792, 11.554], [3.229, 7.18, 5.656], [1.272, 0.677, 5.396], [8.392, 7.926, 11.019], [7.168, 2.671, 13.944], [6.012, 8.77, 9.428], [0.815, 6.724, 21.648], [6.872, 1.046, 17.476], [5.405, 8.752, 22.63], [9.474, 5.075, 26.748], [1.417, 5.08, 26.787], [6.985, 3.332, 24.979], [0.432, -0.06, 19.008], [0.269, -0.175, 26.368], [7.838, 9.953, 20.846], [9.511, 3.324, 24.791], [1.418, 8.574, 26.787], [8.619, 5.099, 23.167], [4.218, 5.086, 26.729], [9.188, 10.143, 22.457], [2.849, 8.579, 25.253], [2.67, 3.314, 22.185], [4.212, 6.882, 22.63], [2.898, 8.666, 23.095], [4.22, 1.586, 26.731], [0.76, 3.037, 22.391], [9.511, 6.826, 24.791], [4.26, 6.831, 24.77], [3.046, 1.554, 23.09], [8.667, 1.468, 23.166], [8.102, 5.082, 25.275], [3.122, 5.09, 23.006], [8.101, 1.582, 25.275], [0.269, 6.827, 26.37], [6.987, 6.834, 24.98], [5.51, -0.166, 26.363], [4.219, 8.584, 26.727], [4.28, -0.095, 22.636], [0.27, 3.326, 26.37], [1.731, -0.174, 24.969], [4.259, 3.33, 24.774], [3.514, 5.372, 15.625], [1.28, 6.877, 16.123], [5.591, 1.012, 19.735], [5.511, 3.333, 26.362], [5.785, 1.297, 22.18], [5.834, 6.387, 21.746], [6.659, 5.084, 26.792], [8.571, 7.148, 20.957], [1.733, 3.33, 24.972], [9.474, 8.582, 26.747], [1.541, 8.548, 21.51], [10.459, 6.101, 12.376], [1.421, 1.576, 26.787], [9.689, 4.538, 20.877], [5.511, 6.834, 26.359], [5.519, 3.896, 21.686], [0.087, 8.746, 22.909], [8.042, 2.492, 17.932], [9.37, 3.314, 22.696], [0.19, 6.152, 18.938], [2.85, 1.579, 25.255], [6.662, 1.586, 26.797], [6.983, -0.164, 24.981], [3.774, 8.529, 19.37], [6.659, 8.585, 26.793], [2.849, 5.081, 25.255], [6.864, 8.041, 21.359], [1.73, 6.829, 24.968], [8.101, 8.585, 25.274], [8.098, 8.51, 23.096], [0.144, -0.224, 20.951], [9.045, 0.735, 18.726], [4.258, -0.168, 24.774], [9.479, 1.576, 26.744], [9.509, -0.178, 24.788], [9.592, 6.879, 22.595], [7.078, -0.277, 18.94], [3.462, 10.065, 20.837], [8.111, 3.442, 16.274], [1.685, 8.886, 19.362], [5.832, 8.638, 19.584], [3.308, 7.363, 20.879], [9.075, 8.641, 14.972], [1.812, 4.167, 20.277], [10.287, 8.76, 12.231], [4.861, 9.025, 14.445], [4.004, 2.47, 17.9], [7.899, 2.657, 21.288], [8.973, 8.208, 16.617], [-0.256, 8.976, 17.53], [10.054, 3.388, 18.504], [1.048, 1.028, 15.214], [6.201, 2.569, 20.939], [3.712, 1.372, 19.108], [7.522, 8.801, 17.391], [3.949, -0.166, 18.236], [1.918, 1.329, 19.219], [1.895, 4.651, 17.681], [0.284, 4.598, 19.552], [6.641, 3.216, 19.231], [2.52, 6.0, 16.845], [3.841, 2.458, 20.596], [6.638, 5.164, 14.821], [2.226, 2.328, 14.638], [9.0, 6.545, 16.746], [9.957, 1.52, 15.097], [4.939, 6.574, 13.746], [1.302, 0.66, 16.862]]}, "run_times": ["melt and quench of 2 cells with the learned potential PET-MAD, 64 runs (175 atoms): 2,248 to 10,662 s each on 4 vCPUs (AMD EPYC, Intel Xeon).", "r²SCAN relaxation, 127 runs (175 atoms): 218 to 2,602 s each on 16 vCPUs (AMD EPYC, Intel Xeon).", "HSE06 single point, 2 runs (175 atoms): 895 to 1,028 s each on 16 vCPUs (AMD EPYC)."]}